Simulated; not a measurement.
{"formula": "Ti7Rh4Ir2B8", "space_group": "Pm", "property": "electric field gradients and quadrupole couplings", "method": {"name": "r²SCAN", "program": "dft", "known_error": "These runs use's own PAW data, which differ from the ground state's."}, "notes": ["The gradients are for atoms at rest. Vzz is the tensor's principal value of largest size. A coupling is the size of eQVzz/h, for the isotope's tabulated quadrupole moment Q (Stone, IAEA, INDC(NDS)-0833, 2021). A site's number counts its element's sites in the structure's order.", "Spin–orbit coupling is left out, which can move the gradients at and beside Ir. In our tests it moved some heavy elements' by next to nothing, and Bi's in Bi₂Se₃ by over half."], "caution": "Some of these results are doubtful; see the notes after them.", "structure": {"cell": {"a": 9.198, "b": 3.189, "c": 9.202, "beta": 119.96}, "sites": [["Ti", "1a", 0, 0, 0], ["Ti", "1a", 0.0854, 0, 0.3633], ["Ti", "1a", 0.275, 0, 0.9143], ["Ti", "1a", 0.3611, 0, 0.2765], ["Ti", "1a", 0.4468, 0, 0.6392], ["Ti", "1a", 0.6388, 0, 0.1929], ["Ti", "1a", 0.7238, 0, 0.5538], ["Rh", "1b", 0.0081, 0.5, 0.7673], ["Rh", "1b", 0.2053, 0.5, 0.6301], ["Rh", "1b", 0.714, 0.5, 0.7845], ["Rh", "1b", 0.8711, 0.5, 0.4339], ["Ir", "1b", 0.5167, 0.5, 0.9242], ["Ir", "1b", 0.8545, 0.5, 0.1216], ["B", "1a", 0.0282, 0, 0.6105], ["B", "1a", 0.6947, 0, 0.9442], ["B", "1b", 0.1429, 0.5, 0.2122], ["B", "1b", 0.2081, 0.5, 0.0589], ["B", "1b", 0.2969, 0.5, 0.4303], ["B", "1b", 0.4262, 0.5, 0.1231], ["B", "1b", 0.5143, 0.5, 0.4942], ["B", "1b", 0.5793, 0.5, 0.3418]], "relaxed_in": "r²SCAN", "starting_structure": "a calculated one from the Materials Project"}, "values": {"sites": {"Ti1": {"Vzz_1e21_V_per_m2": -1.37, "asymmetry": 0.88, "isotope": "49Ti", "quadrupole_coupling_size_MHz": 8.17, "highest_NQR_line_MHz": 1.61}, "Ti2": {"Vzz_1e21_V_per_m2": -1.05, "asymmetry": 0.75, "isotope": "49Ti", "quadrupole_coupling_size_MHz": 6.26, "highest_NQR_line_MHz": 1.26}, "Ti3": {"Vzz_1e21_V_per_m2": -1.0, "asymmetry": 0.73, "isotope": "49Ti", "quadrupole_coupling_size_MHz": 5.94, "highest_NQR_line_MHz": 1.2}, "Ti4": {"Vzz_1e21_V_per_m2": 0.63, "asymmetry": 0.22, "isotope": "49Ti", "quadrupole_coupling_size_MHz": 3.74, "highest_NQR_line_MHz": 0.798}, "Ti5": {"Vzz_1e21_V_per_m2": -0.86, "asymmetry": 0.79, "isotope": "49Ti", "quadrupole_coupling_size_MHz": 5.13, "highest_NQR_line_MHz": 1.03}, "Ti6": {"Vzz_1e21_V_per_m2": -1.27, "asymmetry": 0.88, "isotope": "49Ti", "quadrupole_coupling_size_MHz": 7.6, "highest_NQR_line_MHz": 1.49}, "Ti7": {"Vzz_1e21_V_per_m2": -0.98, "asymmetry": 0.72, "isotope": "49Ti", "quadrupole_coupling_size_MHz": 5.86, "highest_NQR_line_MHz": 1.19}, "Rh1": {"Vzz_1e21_V_per_m2": 5.67, "asymmetry": 0.68}, "Rh2": {"Vzz_1e21_V_per_m2": 5.87, "asymmetry": 0.47}, "Rh3": {"Vzz_1e21_V_per_m2": 5.3, "asymmetry": 0.46}, "Rh4": {"Vzz_1e21_V_per_m2": 5.5, "asymmetry": 0.58}, "Ir1": {"Vzz_1e21_V_per_m2": 22.7, "asymmetry": 0.33, "Vzz_axis": "along b", "isotope": "191Ir", "quadrupole_coupling_size_MHz": 447, "highest_NQR_line_MHz": 228}, "Ir2": {"Vzz_1e21_V_per_m2": 22.0, "asymmetry": 0.4, "Vzz_axis": "along b", "isotope": "191Ir", "quadrupole_coupling_size_MHz": 433, "highest_NQR_line_MHz": 222}, "B1": {"Vzz_1e21_V_per_m2": -0.3, "asymmetry": 0.04, "isotope": "11B", "quadrupole_coupling_size_MHz": 0.295, "highest_NQR_line_MHz": 0.148}, "B2": {"Vzz_1e21_V_per_m2": -0.27, "asymmetry": 0.33, "isotope": "11B", "quadrupole_coupling_size_MHz": 0.262, "highest_NQR_line_MHz": 0.133}, "B3": {"Vzz_1e21_V_per_m2": -0.31, "asymmetry": 0.82, "isotope": "11B", "quadrupole_coupling_size_MHz": 0.306, "highest_NQR_line_MHz": 0.169}, "B4": {"Vzz_1e21_V_per_m2": -0.3, "asymmetry": 0.72, "isotope": "11B", "quadrupole_coupling_size_MHz": 0.296, "highest_NQR_line_MHz": 0.16}, "B5": {"Vzz_1e21_V_per_m2": -0.31, "asymmetry": 0.58, "isotope": "11B", "quadrupole_coupling_size_MHz": 0.302, "highest_NQR_line_MHz": 0.159}, "B6": {"Vzz_1e21_V_per_m2": -0.32, "asymmetry": 0.88, "isotope": "11B", "quadrupole_coupling_size_MHz": 0.31, "highest_NQR_line_MHz": 0.174}, "B7": {"Vzz_1e21_V_per_m2": -0.31, "asymmetry": 0.43, "isotope": "11B", "quadrupole_coupling_size_MHz": 0.307, "highest_NQR_line_MHz": 0.158}, "B8": {"Vzz_1e21_V_per_m2": -0.31, "asymmetry": 0.63, "isotope": "11B", "quadrupole_coupling_size_MHz": 0.307, "highest_NQR_line_MHz": 0.163}}}, "ground_state": {"method": "r²SCAN", "program": "dft", "energy_above_hull_meV_per_atom": 55, "magnetic_order": "none"}, "notes_on_the_results": {"notes": ["By Löwdin's projections in the DFT code, Ir1's d orbitals hold 7.86 electrons, and dxy + dx²−y² − (dxz + dyz)/2 − dz² is −0.05, with z along the axis of Vzz; Ir2's d orbitals hold 7.86 electrons, and dxy + dx²−y² − (dxz + dyz)/2 − dz² is −0.05, with z along the axis of Vzz. These counts move charge from anions to cations, so they compare only between sites with like neighbours, and to about 0.03 electron. A positive imbalance makes Vzz more positive, but uneven p orbitals, which aren't counted, often outweigh it.", "The gradient at Ir1 and Ir2 is less sure than the known error says.", "At Ti1, Ti2, Ti3, Ti4, Ti5, Ti6, Ti7, Rh1, Rh2, Rh3, Rh4, B1, B2, B3, B4, B5, B6, B7 and B8, a coarser mesh of k-points may change the gradient by up to a quarter, or by 0.04 × 10²¹ V/m² where it is small.", "Where the asymmetry is near 1, Vzz's sign and axis say little."]}, "run_times": {"this_property": ["r²SCAN single point with electric field gradients (21 atoms, 816 k-points): 3.0 min on 16 vCPUs (Intel Xeon).", "r²SCAN single point with electric field gradients on a coarser k-mesh as a check (21 atoms, 384 k-points): 2.6 min on 4 vCPUs (Intel Xeon).", "r²SCAN single point (21 atoms, 384 k-points): 64 s on 16 vCPUs (Intel Xeon).", "Together these used 76 vCPU-minutes."]}}